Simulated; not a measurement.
{"conductor": "TiSi2 (C54)", "space_group": "Fddd", "boundary": "(011) twin boundary", "disorientation_deg": 88, "guest": "Ru in place of Ti", "series": ["The resistance that guests add to the (011) twin boundary of TiSi2 (C54)", "The resistance that Ru adds to conductors' grain boundaries"], "method": "Landauer transmission at zero bias between two semi-infinite perfect crystals, from plane-wave PAW DFT in our DFT code, in r²SCAN, PBEsol and LAK (the meta-GGA of Lebeda, Aschebrock and Kümmel), all on one structure. The junction's potential comes from a slab of 98 atoms, with about 15 Å or more of each crystal, k-points that span 38 Å or more, a Gaussian smearing of 0.1 eV and no search for lower electronic states. Each crystal's potential comes from a bulk run of its own. The plane waves fade out smoothly around 450 eV in r²SCAN, 360 eV in PBEsol and 570 eV in LAK. The conductance per area, G, is averaged over the electrons' energies at 300 K, with the atoms at rest, and is summed over 1,142 inequivalent k-points in r²SCAN, which the program refined. With G₁ and G₂ the perfect crystals' ballistic conductances, the specific resistance is 1/G − (1/G₁ + 1/G₂)/2, a formula that takes the arriving electrons' directions to be randomised. 1 fΩ m² is 10⁻¹⁵ Ω m². Those sizes and methods are of the cell with 3.53 guests per nm². The clean boundary has the same cutoffs, in its own repeat.", "structure_found_by": "The clean boundary is flat, ordered and at 0 K. 1,394 trials on interatomic potentials, ranked by the learned potential PET-MAD, proposed its forms, at the crystal's own composition. r²SCAN relaxed the best in a periodic bicrystal, whose boundaries are about 12 Å apart, and this is the lowest that ended soundly, or the simplest that ties with it. It was then set between two perfect crystals at r²SCAN's lattice, which were held at the offset of that bicrystal's grains, and r²SCAN relaxed the 19 Å between them again, in a slab with about 7 Å or more of each. At 0.88 guests per nm², a learned potential proposed the guest's sites, r²SCAN relaxed 2 of them, and the lowest sound one was taken. Each denser cell starts from that site in a smaller repeat, with no new search, so it needn't be the lowest form at its coverage, and whether it would form wasn't calculated. Every cell was relaxed as a bicrystal with guests at one of its two boundaries, whose grains could part and slide, and then between perfect crystals as the clean one was. The guests are an ordered array, and not a random one. The dilute guest had no moment over 0.1 μB, so no cell has spin.", "tests": "On 15 ordered grain boundaries in 11 conductors, 25 Å of each crystal in the slab changed the resistance by at most 0.5%. Relaxing a region about 10 Å thicker around each of those boundaries changed its resistance by at most 2%. As a second code, SIESTA with TBtrans repeated 200 of our smaller ordered boundaries in PBEsol, on the same structures and by the same formula. Of those, 95 had a guest, and 183 were drawn at random. It gave no result on 2 more. Our DFT code's whole resistance differed from SIESTA's by a median 1.3%, and by at most 20%. In seven null tests, in which the guest was the host's own atom in a shaken supercell, the resistance came within 1.5% of the clean boundary's, and our margin for a real change is twice that. Without the refined run, what the guests add in the main method moved by a median 0.2% of the clean boundary's resistance, and by at most 3%, in 51 cells of 19 cases. A null test at copper's coherent twin was then 3.6% off, so without that run the margin is 7% at a boundary that reflects under a tenth.", "lab_check": "We found no usable measurement of what a known amount of an impurity adds to a boundary's resistance. On elemental metals' clean boundaries this method missed its lab check, as in earlier studies, since real polycrystals resisted up to several times as much.", "the_dilute_site": {"about": "In r²SCAN, PBEsol and RPBE, on r²SCAN's structures, scaled to each method's lattice, at a fixed length and at 0 K. A negative energy favours the boundary over the guest's lowest such site in the bulk. In 20 tests, twice the area moved such an energy by about 0.04 eV on average (3 to 6% of the mean size), and by 0.2 eV at most. The lab check above isn't of these energies.", "sort": "in place of Ti", "distance_from_the_boundary's_plane_A": 3.02, "segregation_energy_eV": {"r²SCAN": 0.09, "PBEsol": 0.09, "RPBE": 0.09}}, "by_coverage": [{"guests_per_nm2": 0.88, "guests'_spacing_along_their_rows_and_between_those_A": [11.2, 10.1], "doubts": ["Some of these results are doubtful; see the notes after them."], "results": {"r²SCAN": {"specific_resistance_fOhm_m2": 1.22, "conductance_per_fOhm_m2": 0.3509, "perfect_crystal's_ballistic_conductance_per_fOhm_m2": 0.612, "percent_of_channels_reflected": 42.7, "program's_estimate_of_the_k_sum's_error_in_the_conductance_percent": 0.8}, "PBEsol": {"specific_resistance_fOhm_m2": 1.17, "conductance_per_fOhm_m2": 0.3564, "perfect_crystal's_ballistic_conductance_per_fOhm_m2": 0.612, "percent_of_channels_reflected": 41.7, "program's_estimate_of_the_k_sum's_error_in_the_conductance_percent": 0.8}, "LAK": {"specific_resistance_fOhm_m2": 1.21, "conductance_per_fOhm_m2": 0.3526, "perfect_crystal's_ballistic_conductance_per_fOhm_m2": 0.616, "percent_of_channels_reflected": 42.8, "program's_estimate_of_the_k_sum's_error_in_the_conductance_percent": 0.8}}, "clean_boundary's_specific_resistance_fOhm_m2": {"r²SCAN": 0.826, "PBEsol": 0.783, "LAK": 0.814}, "added_resistance_fOhm_m2": {"r²SCAN": 0.39, "PBEsol": 0.388, "LAK": 0.399}, "added_as_percent_of_the_clean": {"r²SCAN": 47, "PBEsol": 50, "LAK": 49}, "agreement": "All 3 methods with a value have it raise the resistance, by 47% to 50%.", "in_r²SCAN": {"guest's_neighbours_within_1.25_times_its_shortest_bonds_A": {"Si": [2.46, 2.5, 2.54, 2.55, 2.61, 2.71, 2.76, 2.83, 2.85, 2.85]}, "widening_over_the_clean_boundary_A": -0.02, "grains'_slide_from_the_start_A": 0.0, "largest_change_in_a_distance_under_3.5_A_from_the_start_A": 0.01, "guest's_Bader_charge_e": -0.71}, "notes_on_the_results": {"doubts": ["In r²SCAN and PBEsol and LAK this cell or the clean one lacks the second, refined self-consistent run, so their difference is less sure."]}}, {"guests_per_nm2": 3.53, "guests'_spacing_along_their_rows_and_between_those_A": [4.8, 5.9], "doubts": ["Some of these results are doubtful; see the notes after them."], "results": {"r²SCAN": {"specific_resistance_fOhm_m2": 2.75, "conductance_per_fOhm_m2": 0.2279, "perfect_crystal's_ballistic_conductance_per_fOhm_m2": 0.611, "percent_of_channels_reflected": 62.7, "program's_estimate_of_the_k_sum's_error_in_the_conductance_percent": 0.7}, "PBEsol": {"specific_resistance_fOhm_m2": 2.74, "conductance_per_fOhm_m2": 0.2282, "perfect_crystal's_ballistic_conductance_per_fOhm_m2": 0.61, "percent_of_channels_reflected": 62.6, "program's_estimate_of_the_k_sum's_error_in_the_conductance_percent": 0.8}, "LAK": {"specific_resistance_fOhm_m2": 2.75, "conductance_per_fOhm_m2": 0.2287, "perfect_crystal's_ballistic_conductance_per_fOhm_m2": 0.615, "percent_of_channels_reflected": 62.8, "program's_estimate_of_the_k_sum's_error_in_the_conductance_percent": 0.8}}, "clean_boundary's_specific_resistance_fOhm_m2": {"r²SCAN": 0.826, "PBEsol": 0.783, "LAK": 0.814}, "added_resistance_fOhm_m2": {"r²SCAN": 1.93, "PBEsol": 1.96, "LAK": 1.93}, "added_as_percent_of_the_clean": {"r²SCAN": 233, "PBEsol": 250, "LAK": 237}, "agreement": "All 3 methods with a value have it raise the resistance, by 233% to 250%.", "in_r²SCAN": {"guest's_neighbours_within_1.25_times_its_shortest_bonds_A": {"Si": [2.47, 2.5, 2.54, 2.55, 2.62, 2.67, 2.7, 2.85, 2.9, 2.9]}, "widening_over_the_clean_boundary_A": -0.05, "grains'_slide_from_the_start_A": 0.02, "largest_change_in_a_distance_under_3.5_A_from_the_start_A": 0.09, "guest's_Bader_charge_e": -0.71}, "notes_on_the_results": {"doubts": ["In r²SCAN and PBEsol and LAK this cell or the clean one lacks the second, refined self-consistent run, so their difference is less sure."]}}], "the_boundary": {"about": "In r²SCAN, for the clean boundary in the periodic bicrystal. A bond joins unlike atoms within 3.47 Å. An atom is disturbed if its neighbours lie, as a root mean square, over a tenth of the shortest bond from their places in either grain.", "lattice_constants_A": [4.779, 8.228, 8.521], "energy_J_m2": 0.273, "excess_volume_A3_per_A2": 0.12, "repeat's_area_A2": 28.3, "the_boundary's_plane_is": "a mirror", "disturbed_atoms_per_nm2": 35.3, "net_bonds_missing_per_nm2": 0.0, "shortest_distances_A": {"bicrystal": {"Si–Si": 2.31, "Si–Ti": 2.48, "Ti–Ti": 3.18}, "bulk": {"Si–Si": 2.52, "Si–Ti": 2.55, "Ti–Ti": 3.19}}}, "structure_at_3.53_guests_per_nm2": {"guest's_place_among_the_atoms_between_counted_from_0": 13, "repeat_in_the_plane_A": [[4.7789, 0.0, 0.0], [0.0, 5.9227, 0.0]], "lower_crystal": {"fills_the_heights_below_A": 2.526, "vectors_A": [[-4.7789, 0.0, 0.0], [0.0, -5.9227, 0.0], [2.3894, 2.8576, 2.9596]], "atoms_A": [["Ti", 1.803, 4.324, 8.926], ["Ti", 0.609, 4.427, 5.967], ["Si", -0.586, 3.602, 2.045], ["Si", -0.586, 5.46, 3.969], ["Si", 0.609, 2.499, 3.969], ["Si", 0.609, 6.356, 7.965]]}, "atoms_between_A": [["Ti", 1.799, 4.532, 3.017], ["Ti", 2.998, 1.574, 3.013], ["Si", 4.197, 5.467, 3.964], ["Si", 0.605, 2.492, 3.96], ["Si", 3.019, 3.521, 5.01], ["Si", 1.801, 0.545, 5.009], ["Ti", 0.607, 4.43, 5.97], ["Ti", 4.205, 1.458, 5.979], ["Si", 1.822, 2.334, 6.852], ["Si", 3.015, 5.298, 6.919], ["Si", 4.264, 3.359, 7.916], ["Si", 0.608, 0.468, 8.0], ["Ti", 3.071, 1.387, 8.904], ["Ru", 1.739, 4.365, 8.921], ["Si", 0.635, 2.295, 9.906], ["Si", 4.217, 5.313, 9.962], ["Si", 3.037, 3.311, 10.734], ["Si", 1.812, 0.301, 10.761], ["Ti", 4.153, 1.246, 11.9], ["Ti", 0.62, 4.198, 11.917], ["Si", 3.006, 3.294, 13.04], ["Si", 1.759, 0.314, 13.07], ["Si", 0.598, 2.312, 13.902], ["Si", 4.169, 5.277, 13.903], ["Ti", 2.998, 1.393, 14.916], ["Ti", 1.771, 4.348, 14.919], ["Si", 4.181, 3.415, 15.883], ["Si", 0.591, 0.452, 15.886], ["Si", 1.788, 2.408, 16.916], ["Si", 2.984, 5.372, 16.916], ["Ti", 0.592, 4.447, 17.868], ["Ti", 4.178, 1.488, 17.868], ["Si", 2.984, 3.518, 18.837], ["Si", 1.783, 0.557, 18.836], ["Si", 4.175, 5.483, 19.866], ["Si", 0.592, 2.522, 19.866], ["Ti", 2.981, 1.593, 20.831], ["Ti", 1.784, 4.554, 20.832]], "upper_crystal": {"fills_the_heights_above_A": 21.313, "vectors_A": [[4.7789, 0.0, 0.0], [0.0, 5.9227, 0.0], [-2.3894, -2.8576, 2.9596]], "atoms_A": [["Ti", 0.59, 4.454, 17.873], ["Ti", 1.785, 4.35, 14.913], ["Si", 2.979, 5.175, 10.992], ["Si", 2.979, 3.318, 12.915], ["Si", 1.785, 6.279, 12.915], ["Si", 1.785, 2.421, 16.911]]}}, "notes_on_the_results": {"doubts": ["In r²SCAN the guest hardly binds to this boundary, if at all, so it wouldn't gather there. Its site lies 3.0 Å from the plane, inside a grain."]}, "run_times": ["r²SCAN relaxation between two leads, in our DFT code (66 atoms): 9 s on one H200.", "r²SCAN relaxation of a bicrystal and its third vector, in our DFT code (192 atoms): 114 s on 32 vCPUs (AMD EPYC).", "r²SCAN relaxation of a bicrystal and its third vector, in our DFT code (192 atoms): 12 s on one H200.", "r²SCAN relaxation between two leads, in our DFT code (264 atoms): 21 s on one H100.", "r²SCAN transmission in our DFT code, 2 runs (98 to 392 atoms): 103 to 559 s each on one H100.", "PBEsol transmission in our DFT code, 2 runs (98 to 392 atoms): 90 to 447 s each on one H100.", "LAK transmission in our DFT code, 2 runs (98 to 392 atoms): 105 to 757 s each on one H100.", "r²SCAN transmission in our DFT code (98 atoms): 325 s on 32 vCPUs (AMD EPYC).", "PBEsol transmission in our DFT code (98 atoms): 613 s on 32 vCPUs (Intel Xeon).", "LAK transmission in our DFT code (98 atoms): 1,517 s on 32 vCPUs (Intel Xeon).", "r²SCAN relaxation of a bicrystal and its third vector, in our DFT code, 2 runs (48 atoms): 20 to 47 s each on 16 vCPUs (AMD EPYC, Intel Xeon).", "r²SCAN relaxation between two leads, in our DFT code (66 atoms): 34 s on 32 vCPUs (AMD EPYC)."]}